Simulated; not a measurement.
{"formula": "MnGa2O4", "space_group": "Fd-3m", "property": "effective masses", "method": {"name": "r²SCAN+U without spin–orbit coupling or phonons, as the bare bands' conductivity masses, averaged over each edge's carriers at 300 K", "program": "The DFT code and BoltzTraP2 26.3.1"}, "notes": ["The distance to the next band is the least at one k-point, among the states within 0.1 eV of the edge.", "The moments are held in their order, which a real crystal may have lost at 300 K. Another order, even of nearly the same energy, can halve or double a heavy mass.", "These masses can depend strongly on the U, and with the same U two codes differed by a quarter in one of our tests. Real carriers in such a crystal may hop as small polarons, which are left out.", "Coordinates of k are in the reciprocal axes of the conventional cell.", "The remaining notes are on the crystal's structure and ground state.", "In our tests on oxides of divalent Mn or Ni, the gap in r²SCAN with a U was mostly too narrow, by up to 1.8 eV.", "r²SCAN+U can choose the wrong magnetic order, or give one to a crystal that really has none."], "caution": "Some of these results are doubtful; see the notes after them.", "values": {"electron_mass_mₑ": 0.3, "electron_density_of_states_mass_mₑ": 0.29, "effective_density_of_conduction_states_at_300_K_per_cm3": 4e+18, "conduction_bottom_at": "Γ", "distance_to_the_next_conduction_band_of_its_spin_eV": 2.7, "hole_mass_mₑ": 4.7, "hole_density_of_states_mass_mₑ": 21, "effective_density_of_valence_states_at_300_K_per_cm3": 2.5e+21, "valence_top_at": "near k = (0.26, 0.26, 0)", "distance_to_the_next_valence_band_of_its_spin_eV": 0.0}, "structure": {"origin_choice": 2, "cell": {"a": 8.454}, "sites": [["Mn", "8a", 0.125, 0.125, 0.125], ["Ga", "16d", 0.5, 0.5, 0.5], ["O", "32e", 0.2642, 0.2642, 0.2642]], "relaxed_in": "r²SCAN+U (U = 1.7 eV on Mn)", "starting_structure": "a calculated one from the Open Quantum Materials Database"}, "ground_state": {"method": "r²SCAN+U", "program": "dft", "energy_above_hull_meV_per_atom": 0, "magnetic_order": "antiferromagnetic"}, "notes_on_the_results": {"notes": ["The valence band comes within 0.02 eV of its top at Γ too."], "on_the_method": {"known_error": "We have no test on magnets or on bands as narrow as its holes', whose masses depend strongly on the functional and the U, and whose real carriers often hop as small polarons."}}, "run_times": {"this_property": ["r²SCAN+U single point with band energies, 2 runs (14 atoms, 7×7×7 k-mesh, spin-polarised): 39 s (bands at 1 k-point) and 59 s (bands at 20 k-points) on 4 vCPUs (AMD EPYC).", "r²SCAN+U single point with band energies, 5 runs (14 atoms, 7×7×7 k-mesh, spin-polarised): from 11 s (bands at 31 k-points) to 65 s (bands at 320 k-points) on 16 vCPUs (AMD EPYC), summing to 2.3 min.", "BoltzTraP2, band interpolation and Boltzmann transport (14 atoms, 8 bands, 288 irreducible k-points): 11 s on 4 vCPUs (Intel Xeon).", "Together these used 44 vCPU-minutes."]}}